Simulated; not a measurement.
{"formula": "Cs3TiF7", "space_group": "P4/mbm", "property": "Bader charges", "method": {"name": "r²SCAN, with Bader's analysis of the density", "program": "our DFT code", "known_error": "In our tests on over 100 crystals, our DFT code's and VASP's mean charges of an element differed by 0.01 e in the median, and by about 0.3 e at most, in perchlorates, where our DFT code's match a calculation with all the electrons."}, "notes": ["Sites are numbered by element in the order of the structure's list, and are given only where an element's atoms differ by 0.05 e or more.", "A Bader charge is not an oxidation state: in a salt it's usually smaller, and in an alloy it also counts how the atoms share the space.", "Our own script averages the atoms' charges, and gives any maximum of the density on a bond between two like atoms of a non-metal or metalloid to those atoms.", "The remaining notes are on the crystal's structure and ground state.", "The gap of a halide in r²SCAN is typically 25 to 35% too narrow, by our tests."], "structure": {"cell": {"a": 8.41, "c": 6.311}, "sites": [["Cs", "2a", 0, 0, 0], ["Cs", "4h", 0.191, 0.691, 0.5], ["Ti", "2d", 0, 0.5, 0], ["F", "2b", 0, 0, 0.5], ["F", "4g", 0.1573, 0.6573, 0], ["F", "8k", 0.3898, 0.8898, 0.2123]], "relaxed_in": "r²SCAN", "starting_structure": "a measured one from the Crystallography Open Database"}, "values": {"mean_charges_e": {"Cs": 0.93, "Ti": 2.53, "F": -0.76}, "charges_of_unlike_sites_e": {"F1": -0.89, "F2": -0.74, "F3": -0.74}, "mean_basin_volumes_Å3": {"Cs": 34.9, "Ti": 6.4, "F": 16.0}}, "ground_state": {"method": "r²SCAN", "program": "our DFT code", "energy_above_hull_meV_per_atom": 0, "magnetic_order": "none"}, "run_times": {"this_property": ["Our DFT code, r²SCAN single point with Bader charges (22 atoms, 96 k-points): 29 s on 4 vCPUs (AMD EPYC)."]}}